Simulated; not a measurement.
{"series": "Crystals of Y with 1 ligand bound by 2 N, 2 ligands bound by 5 C", "what_changes": "the ligands, or the crystal's form", "about": "These values are gathered from the members' own records, and the series may have further members that aren't given here. A pair of members is compared in the methods that have both. The methods disagree on it if two put it in opposite orders, each by more than any stated margin, and it's otherwise too close to tell if one is within that margin. Signs are counted likewise. A percentage is null where the mean size is within the margin. Agreement between methods doesn't show that they're right.", "quantities": [{"quantity": "the static energy of sublimation, in kJ/mol", "methods_and_checks": ["Plane-wave PAW DFT in VASP 6.6.1, at 520 eV, without spin–orbit coupling. rev-vdW-DF2 relaxed the crystal, with its cell and in its starting symmetry unless a mode at Γ proved clearly unstable, and the free molecule. r²SCAN-D4, r²SCAN+rVV10 and, in all but the dearest crystals, PBE0-D4 are single points on those structures. The compound is taken to stay this crystal and to evaporate whole: melting, other crystal forms, the loss of a ligand and decomposition weren't calculated, so a value doesn't show that it can be sublimed. In a check against measurements, rev-vdW-DF2 met our marks for enthalpies and temperatures, but missed our mark for changes between like compounds. They're mostly halides, carbonyls, cyclopentadienyls and β-diketonates, with no amide or alkoxide. Some vibrations, single points and gases' shapes were redone after its first scores. On 69 measured crystals the enthalpy's mean error was 13% in rev-vdW-DF2, 13% in r²SCAN-D4, 19% in r²SCAN+rVV10 and 11% in PBE0-D4, with biases of +8%, +3%, +17% and +3%. Part of that is the measurements', as two of one compound differ by 13% on average, in the 39 that have several. In rev-vdW-DF2 the change between 92 like pairs was off by 14 kJ/mol (81% of its mean size), with the right sign in 40 of the 53 changes of 10 kJ/mol or more. On 29, the kelvins at which a measured pressure is reached were off by 8%, 12%, 8% and 12%, in that order of methods, and the pressures by a mean 1.0, 1.6, 1.0 and 1.7 powers of ten. For the 16 metal-organics, hypothetical packings included, log10 of the calculated pressure over the measured one averaged +1.2, +1.9, +0.1 and +2.4, and 9 M(acac)3's entropies of sublimation were 12 to 20% too high, which r²SCAN+rVV10's high enthalpies offset. Hypothetical packings were off by 24% in 25 enthalpies and 15% in 6 temperatures, in rev-vdW-DF2. The worst temperature, ZrBr4's, was off by -44%."], "members": [{"member": "Y(C12H19N2)(C5H5)2 (C12H19N2 is CC(C)N=C([N-]C(C)C)C1=CC=CC1; C5H5 is c1cc[cH-]c1) in P2_1/c, COD 4316472", "rev-vdW-DF2": 136.6, "r²SCAN-D4": 122.5, "r²SCAN+rVV10": 142.8, "PBE0-D4": 118.7}, {"member": "Y(C11H24N3)(C5H5)2 (C11H24N3 is CC(C)[N-]C(=NC(C)(C)C)NC(C)C; C5H5 is c1cc[cH-]c1) in Pbca, hypothetical, packed as its analogue in COD 4063069", "rev-vdW-DF2": 138.0, "r²SCAN-D4": 119.7, "r²SCAN+rVV10": 141.8, "PBE0-D4": 114.7}, {"member": "Y(C13H28N3)(C5H5)2 (C13H28N3 is CC(C)N=C([N-]C(C)C)N(C(C)C)C(C)C; C5H5 is c1cc[cH-]c1) in P2_1/c, COD 4063067", "rev-vdW-DF2": 143.1, "r²SCAN-D4": 123.1, "r²SCAN+rVV10": 147.2, "PBE0-D4": 117.5}, {"member": "Y(C9H19N2)(C5Me5)2 (C9H19N2 is CCC(=NC(C)C)[N-]C(C)C; C5Me5 is Cc1c(C)c(C)[c-](C)c1C) in P2_1/c, COD 4129587", "rev-vdW-DF2": 152.4, "r²SCAN-D4": 130.4, "r²SCAN+rVV10": 156.6, "PBE0-D4": 121.0}], "agreement": {"margin": 2.0, "all methods": {"on_each_member's_sign": {"agree": 4, "disagree": 0}, "on_each_pair's_order": {"agree": 4, "disagree": 0, "too_close_to_tell": 2}}, "r²SCAN-D4 against rev-vdW-DF2": {"on_each_member's_sign": {"agree": 4, "disagree": 0}, "on_each_pair's_order": {"agree": 4, "disagree": 0, "too_close_to_tell": 2}, "mean_difference": -18.6, "mean_absolute_difference_as_percent_of_the_mean_size": 13.1, "mean_absolute_difference_in_changes_between_members_as_percent_of_their_mean_size": 48.4}, "r²SCAN+rVV10 against rev-vdW-DF2": {"on_each_member's_sign": {"agree": 4, "disagree": 0}, "on_each_pair's_order": {"agree": 5, "disagree": 0, "too_close_to_tell": 1}, "mean_difference": 4.58, "mean_absolute_difference_as_percent_of_the_mean_size": 3.2, "mean_absolute_difference_in_changes_between_members_as_percent_of_their_mean_size": 13.9}, "PBE0-D4 against rev-vdW-DF2": {"on_each_member's_sign": {"agree": 4, "disagree": 0}, "on_each_pair's_order": {"agree": 4, "disagree": 0, "too_close_to_tell": 2}, "mean_difference": -24.5, "mean_absolute_difference_as_percent_of_the_mean_size": 17.2, "mean_absolute_difference_in_changes_between_members_as_percent_of_their_mean_size": 81.5}}}]}